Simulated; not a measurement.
{"formula": "Y3ScAl4", "space_group": "P4/mmm", "property": "relaxed structure and formation energy", "method": {"name": "r²SCAN", "program": "dft", "known_error": "On alloys and other crystals with few anions or none in our tests, it missed measured formation enthalpies by 0.05 eV per atom and volumes by 1.5% on average. Its competing phases and elements may have used any of our builds. Put on one zero, their energies agreed within 0.13 meV per atom in nine of ten, but about one magnetic run in fifty ended in another state."}, "notes": ["A learned potential took the relaxation's first steps, and DFT finished it. No distortion of lower symmetry was looked for, except any that an order of spins or orbitals brings, so the crystal may be unstable against one.", "The hull is built from a list of measured and predicted phases of these elements, in the same method. Most of those were relaxed by a learned potential and then loosely by DFT, which in a few left the potential's cell as it was.", "In our tests the cohesive energies of 22 transition metals missed by 0.4 eV per atom on average, and a compound carries its elements' errors in proportion.", "The states at the Fermi level are averaged over about 0.1 eV.", "A label such as Y1 counts that element's sites, in the structure's order.", "The formation energy is relative to hcp Y (ferromagnetic in r²SCAN, unlike the real metal; the moments lower that metal by about 40 meV per Y atom), hcp Sc (ferromagnetic in r²SCAN, unlike the real metal; the moments lower that metal by about 40 meV per Sc atom) and fcc Al.", "Our list of phases has no other structure of this formula, so none was compared."], "values": {"formation_energy_eV_per_atom": -0.442, "energy_above_hull_meV_per_atom": 42, "cohesive_energy_eV_per_atom": 4.29, "band_gap_eV": 0.0, "states_at_fermi_level_per_eV_per_atom": 0.35, "unenhanced_sommerfeld_coefficient_mJ_per_K2_per_mol_of_atoms": 0.82, "density_g_per_cm3": 3.9, "volume_Å3_per_atom": 22.31, "magnetic_order": "none", "dimensions_of_bonding": 3, "is_polar": false, "nearest_neighbours_Å": {"Sc–Al": 2.93, "Y–Al": 3.11}, "neighbours": {"Y1": "8 Al at 3.12 Å and 4 Y at 3.54 Å", "Y2": "8 Al (4 at 3.11 and 4 at 3.14 Å), 1 Sc at 3.43 Å and 4 Y at 3.54 Å", "Sc": "8 Al at 2.93 Å, 2 Y at 3.43 Å and 4 Sc at 3.54 Å", "Al1": "8 Y (4 at 3.11 and 4 at 3.12 Å)", "Al2": "4 Sc at 2.93 Å, 1 Al at 3.07 Å and 4 Y at 3.14 Å"}, "lowest_mixture_of_other_formulas": [{"formula": "Y2ScAl3", "space_group": "P6_3/mmc", "share_of_atoms": 0.75, "formation_energy_eV_per_atom": -0.486, "structure_is_from": "our own calculations"}, {"formula": "YAl", "space_group": "Pbcm", "share_of_atoms": 0.25, "formation_energy_eV_per_atom": -0.479, "structure_is_by_analogy": true}], "energy_above_that_mixture_meV_per_atom": 42}, "structure": {"cell": {"a": 3.537, "c": 14.27}, "sites": [["Y", "1a", 0, 0, 0], ["Y", "2g", 0, 0, 0.2597], ["Sc", "1b", 0, 0, 0.5], ["Al", "2h", 0.5, 0.5, 0.1302], ["Al", "2h", 0.5, 0.5, 0.3925]], "relaxed_in": "r²SCAN", "before_relaxation": {"source": "a calculated one from the Alexandria database", "space_group": "P4/mmm", "cell": {"a": 3.539, "c": 14.29}, "sites": [["Y", "1a", 0, 0, 0], ["Y", "2g", 0, 0, 0.2595], ["Sc", "1b", 0, 0, 0.5], ["Al", "2h", 0.5, 0.5, 0.13], ["Al", "2h", 0.5, 0.5, 0.3918]]}}, "notes_on_the_results": {"notes": ["The relaxed crystal is itself among the listed phases, one from Alexandria.", "No lower state came from starting with parallel or opposed spins."]}, "run_times": {"relaxation_and_ground_state": ["The learned potential PET-MAD, first guess at the structure, which DFT may not use (8 atoms): 10 s on 4 vCPUs (AMD EPYC).", "r²SCAN single point, 11 runs: from 5 s (8 atoms, 196 k-points, light settings) to 18 s (16 atoms, 98 k-points, spin-polarised, light settings) on 4 vCPUs (AMD EPYC), summing to 2.1 min.", "r²SCAN single point (16 atoms, 128 k-points, spin-polarised, light settings): 11 s on 16 vCPUs (AMD EPYC).", "r²SCAN relaxation (8 atoms, 256 k-points, 4 steps): 17 s on 4 vCPUs (AMD EPYC).", "r²SCAN single point with band energies (8 atoms, 256 k-points, bands at 141 k-points): 5 s on 16 vCPUs (AMD EPYC).", "Together these used 14 vCPU-minutes."]}}